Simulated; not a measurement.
{"property": "adsorption energy", "adsorbate": "AlMe2Cl", "adsorbate_name": "chlorodimethylaluminium", "adsorbate_formula": "C2H6AlCl", "surface": "bare α-Al₂O₃(0001)", "series": ["Adsorption of the methylaluminium chlorides on bare α-Al₂O₃(0001), changing the number of Cl", "Adsorption of compounds of Al on bare α-Al₂O₃(0001), changing the ligands", "Adsorption of AlMe2Cl on bare oxides, changing the oxide", "Adsorption of AlMe2Cl on bare Al₂O₃, changing its form and face", "Adsorption of AlMe2Cl on α-Al₂O₃(0001), changing how the surface is ended"], "definition": "The energy of the slab with one adsorbate, less those of the relaxed clean slab and the free adsorbate, so that a negative one means binding. It has no zero-point, thermal or spin–orbit term.", "method": "Plane-wave PAW DFT, with a dipole correction and Gaussian smearing of 0.01 eV, extrapolated to none. r²SCAN+rVV10 relaxed the slabs at a cutoff of 570 eV with the Γ point. rev-vdW-DF2, RPBE-D3, HSE06-D3 and ωB97M-V are self-consistent single points on those structures, at 510 eV (570 for ωB97M-V). D3 is the dftd3 library's, with zero damping for RPBE and Becke–Johnson damping for HSE06. The free adsorbate is in a box, at Γ, relaxed from a conformer that the learned potential OrbMol chose. The DFT code's cutoffs are the middle of a smooth edge, and its single points have its search for lower electronic states. The slab's runs have no spin, and that with the adsorbate was tested for a magnetic state.", "slab": "The slab was cut from the bulk crystal, with 4 Al–O₃–Al layers, of which the lowest is held. Its back is bare and relaxed. Its cell has 56 Al and 84 O, and one adsorbate on one side, which is 0.73 per nm².", "search": "The learned potential PET-MAD with D3 and another learned potential proposed poses from 240 starts and 72 further moves. DFT took a few steps in 10 trials, and went on to relax 2. The search was for the whole molecule, and didn't look for its reactions, whose products may lie much lower. Starts were put in contact, so a barrier may lie between the gas and a structure here.", "known_errors": "Against 25 measured energies of small molecules on bare MgO, TiO₂ and ZnO, r²SCAN+rVV10 passed our check. It missed them by 0.12 eV on average (20% of their mean), always binding too strongly, and changes between like cases by 0.08 eV (23%). The other methods' errors in the energies were 9% in rev-vdW-DF2, 17% in RPBE-D3, 24% in HSE06-D3 and 19% in ωB97M-V. None of those adsorbates had Al or Cl, so this case counts as unchecked. In 76 adsorptions of molecules on silicon and, less often, its oxide and nitride, mostly weak ones, the mean differences from our values corrected to CCSD(T) were 8% (0.05 eV) for r²SCAN+rVV10, 10% for rev-vdW-DF2, 12% for ωB97M-V, 15% for RPBE-D3 and 17% for HSE06-D3. In 70 random cases, two searches that were at least as thorough as this one differed by over 0.05 eV in five (by up to 1.2 eV, or about 50%), and in a sixth only one of them found a minimum with the molecule whole. So a lower structure is missed in a few per cent or more. In 25 cases, 1.3 to 2 times the area moved the energy by 0.02 eV on average (1%), and 0.19 at most. In 27 cases on nine crystalline faces, a slab half as thick again moved it by 0.01 eV on average (1%) and 0.08 at most, but on rutile TiO₂(110) the thickness moved it by up to 0.3 eV (12%).", "notes": ["The energies count from a single molecule, but its vapour can be largely dimers or larger clusters, from which it would bind less strongly."], "adsorption_energy_eV": {"r²SCAN+rVV10": -4.46, "rev-vdW-DF2": -4.02, "RPBE-D3": -3.88, "HSE06-D3": -4.56, "ωB97M-V": -4.36}, "agreement": "The 5 functionals agree on the sign. They span 0.68 eV, or 15% of r²SCAN+rVV10's value.", "the_same_from_half_of_[AlMe2Cl]2_eV": {"r²SCAN+rVV10": -3.74, "rev-vdW-DF2": -3.38, "RPBE-D3": -3.31, "HSE06-D3": -3.86, "ωB97M-V": -3.68}, "log10_of_the_desorption_rate_per_s": {"about": "Only an estimate, which takes the binding energy for the barrier. Its prefactor of 1e16 per second is assumed, and could be off by two or three powers of ten. Each 0.1 eV of error in the energy is about another, and r²SCAN+rVV10 mostly binds too strongly, so the true rate is probably higher, and may lie outside the range. A reaction may come first.", "150 °C": {"r²SCAN+rVV10": -37, "range_over_the_functionals": [-38, -30]}, "300 °C": {"r²SCAN+rVV10": -23, "range_over_the_functionals": [-24, -18]}}, "in_r²SCAN+rVV10": {"geometry": {"about": "A bond here is a distance within 0.4 Å of the sum of two covalent radii, or 0.3 Å with H.", "binding": "Its Al is bonded to 3 O of the surface; its Cl is bonded to 1 Al of the surface; 2 of its C are each bonded to 1 Al of the surface.", "bonds_to_the_surface": {"adsorbate Al (which had bonds to 2 C and 1 Cl) to surface O (which had bonds to 3 Al)": {"ang": [1.86, 1.92, 1.94], "bond_index_ICOBI": [0.38, 0.36, 0.38]}, "adsorbate Cl (which had bonds to 1 Al) to surface Al (which had bonds to 3 O)": {"ang": [2.26], "bond_index_ICOBI": [0.59]}, "adsorbate C (which had bonds to 1 Al and 3 H) to surface Al (which had bonds to 3 O)": {"ang": [2.11, 2.15], "bond_index_ICOBI": [0.41, 0.37]}}, "height_of_its_lowest_Al_over_the_outermost_Al_and_O_ang": 1.17, "its_most_changed_bonds_free_and_adsorbed_ang": {"Al–Cl": [[2.112, 2.461]], "Al–C": [[1.937, 2.219], [1.937, 2.184]], "C–H": [[1.091, 1.114], [1.094, 1.116], [1.093, 1.09], [1.093, 1.094]]}, "angles_free_and_adsorbed_deg": {"at its bonded Al": [[116.4, 116.5, 127.1], [89.5, 94.0, 94.8]]}, "largest_move_in_the_slab_but_for_H_ang": {"Al": 0.38}, "shortest_distance_to_its_periodic_images_ang": 7.47}, "parts_of_the_energy_eV": {"straining_the_slab": 2.24, "straining_the_adsorbate": 3.43, "joining_the_two_in_those_shapes": -10.13}, "rVV10's_term_within_the_whole_eV": -0.45, "bader_charges_e": {"net_on_the_adsorbate's_atoms": 0.08, "at_its_closest_bonds_before_and_after": {"adsorbate Cl (which had bonds to 1 Al)": [-0.85, -0.85], "adsorbate Al (which had bonds to 2 C and 1 Cl)": [2.36, 2.53], "surface O (which had bonds to 3 Al)": [-1.71, -1.76], "adsorbate C (which had bonds to 1 Al and 3 H)": [-0.77, -0.85]}}, "dipole_of_the_free_adsorbate_debye": 2.09, "shift_of_the_vacuum_level_on_adsorption_eV": -0.15, "other_relaxed_structures": [{"binding": "It is split into CH3AlCl (bonded to the surface's Al and O) and CH3 (bonded to the surface's Al). Within the adsorbate 1 Al–C bond opened.", "energy_from_the_same_zero_eV": -4.45}], "structure": {"about": "In Å, from the slab's nearest atom, with z along the outward normal.", "cell_ang": [[12.576, 0.0, 0.0], [-6.288, 10.891, 0.0], [0.0, 0.0, 28.0]], "adsorbate": ["Al 1.01 0.86 1.30", "C -0.40 2.02 2.50", "H -0.84 3.04 2.60", "H 0.29 2.06 3.35", "H -1.23 1.36 2.75", "C 0.81 -0.99 2.51", "H 0.17 -1.89 2.66", "H 0.44 -0.38 3.33", "H 1.81 -1.33 2.76", "Cl 2.96 1.51 2.66"], "nearest_atoms_of_the_slab": ["O 0.00 0.00 0.00", "O 0.92 2.31 0.04", "O 2.45 0.39 0.09", "Al -0.67 2.92 0.56", "Al 0.27 -1.67 0.58", "Al 3.83 1.45 0.57", "Al 1.13 0.91 -1.38", "O -1.93 1.92 -0.01", "O 1.78 -2.26 0.01", "O -0.92 4.55 0.09", "O -1.01 -2.70 0.08", "O 3.55 3.03 -0.01", "Al -1.57 0.40 -0.86", "Al 2.91 -1.17 -0.82", "Al 2.05 3.48 -0.84", "O 5.35 0.84 0.07", "O -2.66 -0.70 0.07", "O 4.42 -1.58 0.08", "O -0.46 1.35 -2.16", "O 1.54 -0.69 -2.14", "O -3.58 3.93 0.07", "O 2.31 2.05 -2.15", "O 0.86 -4.69 0.08"]}}, "orbital_levels_from_the_vacuum_eV": {"about": "A thin slab's edges differ from a thick crystal's, and may be those of either face. An empty level within 1.2 eV of the vacuum is left out.", "r²SCAN+rVV10": {"clean_slab_over_the_whole_zone": {"highest_filled": -6.63, "lowest_empty": -1.29}, "free_adsorbate": {"highest_filled": -6.88}, "with_the_adsorbate_on_the_mesh": {"highest_filled": -6.48, "shares_of_those_on_the_adsorbate": [0.0]}}, "HSE06": {"clean_slab_over_the_whole_zone": {"highest_filled": -7.37}, "free_adsorbate": {"highest_filled": -7.51}, "with_the_adsorbate_on_the_mesh": {"highest_filled": -7.23, "shares_of_those_on_the_adsorbate": [0.0]}}}, "runs_below": "They are those on the slab with its adsorbate, and any that ran out of memory. The references' had like inputs, and are left out with their warnings. The first steps were stopped after six on purpose, which the DFT code can call a failure.", "run_times": ["relaxations with a learned potential, and not DFT, 2 runs (150 atoms): 2 to 31 s each on one shared H100.", "anneals by molecular dynamics, and relaxations with a learned potential, and not DFT (150 atoms): 36 s on one shared H100.", "search for poses with the learned potential PET-MAD-S 1.6.0 and D3 (150 atoms): 1,676 s on 16 vCPUs (AMD EPYC).", "r²SCAN+rVV10 first steps from several poses in the DFT code, 3 runs (150 atoms): 130 to 210 s each on 8 vCPUs (AMD EPYC).", "r²SCAN+rVV10 relaxation (150 atoms): 100 s on 8 vCPUs (AMD EPYC).", "r²SCAN+rVV10 single point, 2 runs (150 atoms): 84 to 142 s each on 8 vCPUs (AMD EPYC).", "rev-vdW-DF2 and RPBE single points (150 atoms): 30 s on 8 vCPUs (AMD EPYC).", "HSE06 single point (150 atoms): 17 s on one H100.", "ωB97M-V single point (150 atoms): 18 s on one H200.", "run in the DFT code that needed more memory: 62 s on 8 vCPUs (AMD EPYC)."]}